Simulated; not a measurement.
{"formula": "MgPdF4", "space_group": "Cmmm", "property": "altermagnetism and spin splitting", "method": {"name": "r²SCAN", "program": "dft", "known_error": "Its classing of a given order agreed with a second analysis for all 137 antiferromagnets in our tests, so it is as sure as the calculated order and structure."}, "notes": ["The remaining notes are on the crystal's structure and ground state.", "r²SCAN can choose the wrong magnetic order, or give one to a crystal that really has none."], "caution": "The crystal's structure or ground state is in some doubt; see the notes after the results.", "values": {"is_altermagnet": false, "largest_spin_moment_within_a_sphere_μB": 1.44}, "structure": {"cell": {"a": 6.847, "b": 6.899, "c": 3.179}, "sites": [["Mg", "2a", 0, 0, 0], ["Pd", "2c", 0.5, 0, 0.5], ["F", "4h", 0.1827, 0, 0.5], ["F", "4i", 0, 0.2855, 0]], "relaxed_in": "r²SCAN", "starting_structure": "a calculated one from the Alexandria database"}, "ground_state": {"method": "r²SCAN", "program": "dft", "energy_above_hull_meV_per_atom": 34, "magnetic_order": "antiferromagnetic"}, "notes_on_the_results": {"notes": ["In the calculated order, spins are parallel out to 3.18 Å, and opposed in half of the Pd–Pd pairs at 4.86 Å and in half at 5.81 Å. The real crystal's pattern can be another.", "It isn't an altermagnet, since a translation takes one spin's atoms to the other's, which makes the two spins' bands the same at every k-point. None of the orders that were searched is one.", "The remaining notes are on the crystal's structure and ground state.", "Without a U, the gap in r²SCAN of a compound with moments on an open d shell can be several times too narrow."]}}